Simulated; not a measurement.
{"film": "ZrAl3", "face": "D0₂₃-ZrAl₃(110)", "precursor": "Zr(CH3)2Cp2", "co_reactants": ["Al(C2H5)3"], "abbreviations": {"CpH": "cyclopentadiene, C5H6", "Cp": "cyclopentadienyl, C5H5"}, "about": "A calculated cycle of thermal atomic layer deposition (ALD), in growth on one face of the film itself, so it says nothing of nucleation on another material. Its values are calculated, and use a measurement only where they say so. The precursor and the process may never have been tried, and volatility wasn't calculated. * marks an adsorbed species, (g) a gas and (s) a solid. Formulas show which atoms are joined, and no multiple bonds.", "caveat": "In rev-vdW-DF2's tests of this slab with Cl, CO and an adatom, a finer k-mesh than the energies' moved an energy of adsorption by up to 0.03 eV (1.9%), a wider cell (where the site was the same) by 0.01 eV (0.7%), and more held layers by 0.05 eV (3.6%), where the percentages are of those energies' mean size. The film is taken to be this form of the crystal, though it may grow in another, or be amorphous.", "series": ["Thermal ALD on D0₂₃-ZrAl₃(110) with Al(C2H5)3, in which the metal's precursor changes", "Thermal ALD on D0₂₃-ZrAl₃(110) from Zr(CH3)2Cp2, in which the co-reactant changes", "Thermal ALD from Zr(CH3)2Cp2 and Al(C2H5)3, in which the film or its face changes"], "conditions": "Zr(CH3)2Cp2 at 10 Pa for 2 s, then Al(C2H5)3 at 100 Pa for 10 s, each followed by 5 s in vacuum. Single Al(C2H5)3 units are in equilibrium with larger molecules, which are taken to land as such units with no barrier.", "method": {"slab": "The slab was cut from the crystal at rev-vdW-DF2's lattice (a = 4.007, c = 17.296 Å), and is 8.6 Å thick, with its lowest 57% of atoms held and Al outermost. In rev-vdW-DF2 it had the lowest surface energy of 26 endings of 5 low-index faces that aren't polar, each in its smallest cell, at chemical potentials midway between those of the film's equilibria with its two neighbouring solids.", "dft": "Plane-wave PAW DFT in our DFT code. Each adsorbed fragment and each step was calculated alone on a slab about 11 to 14 Å wide. Learned potentials proposed poses and paths, and rev-vdW-DF2 gave the structures and the adsorbates' harmonic vibrations. r²SCAN+rVV10, optB88-vdW and RPBE are single points on those. optB88-vdW is close kin to rev-vdW-DF2, so their agreement shows little. RPBE has no dispersion, and can leave a molecule unbound on those structures, which acts as a false barrier to its landing, so its kinetics means little for bulky precursors.", "network": "The steps were listed by rule: the loss of each ligand, the scissions of small fragments, chosen transfers of H and of ligands, and the ways to volatile products. A step outside that list may be faster. A metal complex or silane that any of our cycles doses is taken only in the pose in which it lands, even where a step makes it on the face. Some have a form that is lower by 0.2 to about 2 eV, so such a step can be far too slow. A larger ligand breaks down only by the one or two routes that a rough search with the learned potential PET-MAD found easiest, and takes H in one order. That choice matters: for one Ru precursor, adding other cycles' carbon fragments cut the growth 7 to 600 times, and the precursor's own deposition thousands of times. The co-reactant by itself runs on all this cycle's steps, which depend on the precursor's ligands, so its own deposit, and whether growth counts as self-limited, can differ greatly between cycles on one face.", "rates": "Harmonic transition-state theory, on the adsorbates' own modes less a saddle's lowest, with those under 50 cm⁻¹ raised to that, and ideal gases with their full entropy. There's no tunnelling, and equivalent paths count once. Diffusion and a molecule's landing in its adsorbed state are assumed to have no barrier. An atom joins or leaves a solid, with no barrier, as a bare adatom. On a flat face a lone one usually lies well above the solid, so the last ligand may leave more easily at a real step or island. A metal atom can also do so with one of the face's O, as at a kink, and in a further run with one halogen. Either can give etching, which may or may not be real. Where DFT's layers of a compound film's own elements, or of Al or Zn, gather into islands, atoms also pass straight between those and the solids, which can speed etching as well as growth, though a step's values are a lone adatom's. Other atoms first have to leave theirs.", "simulation": "Our own mean-field rate equations, with 15 sites a nm² and nothing fitted to measurements, ran from the clean face for up to 100 cycles. Residues can go on building up for thousands, so even a growth that isn't marked as still changing may later fall, or stop. By-products never return, one with a metal, Si or B but no C or H leaves no faster than its vapour pressure in that functional allows (where it isn't also a reactant, and the calculated solids and 100 Pa of O2 can make it up; RPBE's is often many powers of ten above the others', and can give false etching), and the face keeps its structure. In a cycle, residues stay on top and block the face, and a solid that their chemical potentials favour is only noted. The precursor was also run by itself, on the steps that all its cycles on this face share, and once more with its metal's carbides, nitrides, oxides and phosphides free to grow and one atomic layer of the film within reach. Any carbon of its own can also become graphite, with no barrier, in a third such run, and in no other. In those three its own O, and its N except on a nitride, are crowded as its other fragments are. No other solid has a surface of its own, so the model can miss the growth of an oxide that ends a real window. The cycles ended sooner only where they repeated exactly, or were very slow to integrate. Any others are marked as still changing if their deposit varied by over 5% plus 0.005 atoms a nm² in the last 30, unless they swing. A swing's mean can depend on the time steps. The metal and each calculated compound of the film's two elements can grow, with no barrier to nucleation or to mixing, though a bare metal atom reaches a compound only through its pure solid, and one atomic layer of the earlier film can react in each cycle, or in the whole of a reactant's run by itself. Many windows rest on that depth. Bare foreign adatoms that are under 1e-20 a site name no solid, unless the face also holds islands of them, or bare carbon chains.", "crowding": "A fragment's binding weakens as in DFT's layers of it, or of one with the same two or more atoms other than H, and steeply beyond the densest, which a small cell can make too sharp for a large ligand. Any other, and NH3, is raised by the layer's spreading pressure times its van der Waals footprint, and if it's volatile by at most its binding. Any attraction in DFT's layers is left out, unless single atoms gather into islands. A gas with a calculated vapour pressure counts as volatile above 1e-4 Pa, a sharp switch that can itself start or stop the growth. Only this cycle's own layers lend their curves, so another cycle on this face may crowd the same fragment differently. A molecule that may lie on top of the layer takes almost no room, so one that evaporates slowly can pile up past a layer. A metal complex's saddle is raised as its reactants are, and any other by the mean of its two sides. There are no hydrogen bonds between unlike species, so NH3 and H2O are hindered too much. In 5678 of our rev-vdW-DF2 calculations of a fragment or a saddle in a layer of another, made after this rule was chosen, the mean rise was 0.52 eV, and 0.80 eV by this rule, whose mean error was 0.50 eV (77% of the rises' mean size). 40% of those layers were of O, CO, Cl or F, and 75% on pure metals. A full layer can jam, since a step's products need their whole size in it, which can give a false lack of growth. Growth can be very sensitive to those sizes: making one residue 7% smaller cut one cycle's a hundredfold, and giving fragments that differ only in H their own sizes, in place of one, moved some onsets by over 200 K, in several functionals alike. The model also assumes that H crowds only H, that bare metal atoms crowd only each other, that a co-reactant's own O, N, halogen, Si, B, Al or Zn species crowd only each other (but for O beside a halide or oxide precursor), and that all the rest crowd each other. In DFT's layers those groups do crowd each other. The assumption stands in for a real layer's defects and for reactions on top of it, so the groups' amounts can add up to more than a real face holds. One further run has a single group. Where a layer was calculated in two cells, and its lone fragment binds more strongly in the wider one than in the narrower, that gain is left out, as is any smaller repulsion."}, "checks_against_measurements": ["This model missed our pass mark against published processes (70% of each outcome right, and temperatures within 50 K, better than guessing their median and 75% in order). So did an earlier version, whose cases guided its changes. It ran at its own doses, on flat faces, and is fitted to no case, but wasn't built blind to any. Growth counted, self-limited or not, at any temperature that the paper tried, unless one foreign solid stayed favoured. The figures are rev-vdW-DF2's. Its new cases are too few for a pass. Of 6 processes that grew the metal, it grew it in 3, but all of those are just old cases with one more dose. In 6 that grew an oxide or a nitride, it grew no metal, but nothing else either. For 7 precursors, its temperatures of decomposition were a mean 219 K from the published ones (42% of the absolute temperature; +162 K with its sign), or 120 K (23%; +40 K) if their carbon can become graphite, against 85 K for guessing their median. Many of the published ones are only upper bounds, and one is disputed. On the old cases, which are no test of the changes, it grew the metal in 19 of the 24 that did (RPBE in 4, and rev-vdW-DF2 in 2 if every adsorbate crowds every other), and wrongly in 3 of the 11 that didn't. It was off by 78 K (16%; +58 K) in 18 lowest reported temperatures of growth, against 47 K for guessing, and by 267 K (50%; +255 K) in 8 of decomposition, or 126 K (24%; +37 K) with graphite, against 86 K. Temperatures outside 50 to 650 °C count as those ends, and without graphite 9 of the 15 precursors didn't decompose below 650 °C. Most of the processes that grew the metal burn the ligands of Ru, Rh or Ir, and none confirms the model's growth from a chloride, or of a silicide or an aluminide.", "The model also missed our pass mark on published processes for Co, Cu, Ni, Pt, W and four nitrides, with no silicide or aluminide among them. They were listed beforehand, but the model was then changed after runs on closely related cycles, and a few weren't calculated. In rev-vdW-DF2 it grew the metal in 13 of 15 that did (7 if every adsorbate crowds every other, and 4 in RPBE), though two of those were only a Cu precursor's own decomposition. The count stayed at 13 until more of nitrogen's steps were added, which made it 14, but that came after these results had been seen, so the gain is no test. It grew the metal in just 2 of 12 more that had been set aside as poorer tests. It grew a conducting nitride in 2 of 10 that did, and only from 450 °C. Of 28 that gave an oxide, another nitride or nothing, it wrongly grew the conductor in 11 (4 with that crowding), and nothing in 14. With O₂ or O₃ as the only co-reactant, all 12 processes of Co, Cu, Ni and W really gave oxides, but it gave the metal in 7. It was off by a mean 122 K (23% of the absolute temperature; +89 K with its sign) in 11 lowest reported temperatures of growth, most of all on the nitrides, against 79 K for guessing their median. In 11 temperatures of decomposition, many only bounds and none on Cu or Ni, it was off by 264 K (51%; +264 K), or 135 K (26%; +84 K) with graphite, against 66 K. Those figures count as 650 °C the 2 that didn't grow below that, and the 7 that didn't decompose (1 with graphite).", "Against the tabulated enthalpies of 26 whole reactions of 12 precursors (halides, carbonyls and RuO₄), for each molecule of precursor, the mean absolute error was 1.57 eV (47% of the mean size) in rev-vdW-DF2, 1.59 (47%) in r²SCAN+rVV10, 1.94 (57%) in optB88-vdW and 1.76 (52%) in RPBE. Every one was too far uphill in every method, so the methods' spread doesn't show this error. VASP repeated three of them in all but RPBE, and was a further 0.05 to 0.36 eV uphill (2% to 13% of the error). In rev-vdW-DF2, 93 differences between them of over 0.3 eV (5.1 on average) were 15% off, and 95% had the right sign. So rev-vdW-DF2 missed our pass mark (0.5 eV and 15%). For 3 that burn two precursors' ligands, the mean absolute error was 5.53 eV (8.9% of the mean size) in rev-vdW-DF2, 4.46 (7.1%) in r²SCAN+rVV10, 5.67 (9.1%) in optB88-vdW and 4.88 (7.8%) in RPBE. So rev-vdW-DF2 missed our pass mark (the same).", "Against 15 barriers of small molecules on Ru, Rh, Ir and NiAl, derived from measurements (three are those of functionals that match molecular beams, one of them RPBE), the mean absolute error was 0.41 eV (46% of the mean size) in rev-vdW-DF2, 0.50 (55%) in r²SCAN+rVV10, 0.35 (39%) in optB88-vdW and 0.16 (18%) in RPBE. On average rev-vdW-DF2 put the 7 from the gas 0.56 eV (77%) too low, the 5 splittings on the surface 0.29 eV (31%) too low and the 3 recombinations 0.28 eV (22%) too high. In rev-vdW-DF2, 29 differences between them of over 0.2 eV (0.87 on average) were 58% off, and 86% had the right sign. So rev-vdW-DF2 missed our pass mark (0.2 eV and 25%, with differences under 50% off and 85% right in sign). RPBE met it. Trends between faces are barely tested. No measured case had a halogen, a precursor or a large ligand, or was on Mo or a silicide.", "Against 9 binding energies of H, O and small molecules on Ru, Rh and Ir, derived from measurements, the mean absolute error was 0.33 eV (29% of the mean size) in rev-vdW-DF2, 0.49 (43%) in r²SCAN+rVV10, 0.33 (29%) in optB88-vdW and 0.29 (25%) in RPBE. In rev-vdW-DF2, all of them were too strong. RPBE's error is mostly that of NH₃ and two alkanes, which it binds too weakly or not at all. In rev-vdW-DF2, 7 differences between them of over 0.2 eV (0.61 on average) were 25% off, and 100% had the right sign. So rev-vdW-DF2 missed our pass mark (0.2 eV and 25%, with differences under 50% off and 85% right in sign). Trends between faces are barely tested. No measured case had a halogen, a precursor or a large ligand, or was on Mo or a compound."], "this_network": {"fragments": 59, "steps": {"with a saddle": 81, "with no saddle on their lowest proposed path": 4, "with an estimated top": 3, "dropped, since a fragment of theirs falls apart by itself": 1}, "layers": 12}, "how_steps_are_given": "Each functional's list is the reaction energy and the barrier (electronic, in eV), and log10 of the rate constant per second at 200, 300 and 400 °C. All are for the bare face, and count from reactants that lie apart, so crowding changes them. A rate is the constant times each reactant's coverage, and a landing's is for one site at its dose's pressure. The bonds and the prefactor are rev-vdW-DF2's, and the prefactor goes with the electronic barrier at 300 °C. The lists of fastest steps rank only scissions, chosen transfers and desorption, and not additions or most other reverse steps, which may be faster.", "cycle": {"simulation": "rev-vdW-DF2's at 400 °C", "outcome": "the cycles deposit an excess of the co-reactant's metal, with solid C favoured; the co-reactant by itself, from the clean face, goes on depositing its own metal", "route": "A closed route for one unit of film, which doesn't run at any useful rate. It's pieced together from the commonest steps in any of that simulation's cycles, with a preference for taking up a co-reactant and for ordinary by-products. It builds more of a large ligand than it takes up, by running that ligand's breakdown backwards. That is unlikely to be real, as the listed steps can make few other large molecules.", "net": {"reaction": "Zr(CH3)2Cp2(g) + 27/5 Al(C2H5)3(g) → ZrAl3(s) + 7/5 Al(C2H5)2Cp(g) + AlCp(g) + 67/5 C2H4(g) + 87/10 H2(g)", "electronic energy, and free energy at 200, 300 and 400 °C with each gas at 1 bar, in eV": {"rev-vdW-DF2": [13.69, 0.58, -1.7, -3.95], "r²SCAN+rVV10": [15.7, 2.59, 0.32, -1.94], "optB88-vdW": [14.04, 0.93, -1.35, -3.6], "RPBE": [12.06, -1.05, -3.32, -5.58]}, "agreement": "The functionals disagree on the sign at 300 °C, where they differ by up to 3.64 eV, or 218% of its mean size."}, "doses": [{"dose": "Zr(CH3)2Cp2", "sum": "Zr(CH3)2Cp2(g) + 4 Al* → ZrAl3(s) + AlCp(g) + 7/5 cyclo[CCCHCHCH]* + 17/5 H2(g)", "steps": [{"step": "Zr(CH3)2Cp2(g) → Zr(CH3)2Cp2*", "rev-vdW-DF2": [-0.76, 0.0, 3.7, 3.7, 3.6], "r²SCAN+rVV10": [-0.85, 0.0, 3.7, 3.7, 3.6], "optB88-vdW": [-0.83, 0.0, 3.7, 3.7, 3.6], "RPBE": [0.2, 0.2, -4.5, -3.9, -3.4]}, {"step": "Zr(CH3)2Cp2* → Zr(CH3)Cp2* + CH3*", "rev-vdW-DF2": [-0.8, 0.63, 7.1, 8.2, 9.0], "r²SCAN+rVV10": [-0.68, 0.6, 7.4, 8.5, 9.2], "optB88-vdW": [-0.77, 0.6, 7.4, 8.5, 9.2], "RPBE": [-0.49, 0.52, 8.3, 9.2, 9.8], "bonds_at_the_saddle": "Zr–C 3.63 Å", "log10_prefactor": 13.7}, {"step": "Zr(CH3)Cp2* → ZrCp2* + CH3*", "rev-vdW-DF2": [-0.02, 0.48, 7.8, 8.7, 9.3], "r²SCAN+rVV10": [-0.01, 0.54, 7.2, 8.2, 8.9], "optB88-vdW": [0.05, 0.45, 8.1, 9.0, 9.5], "RPBE": [0.08, 0.44, 8.3, 9.1, 9.6], "bonds_at_the_saddle": "Zr–C 3.12 Å", "log10_prefactor": 12.9}, {"step": "ZrCp2* → Zr(Cp)* + (Cp)*", "rev-vdW-DF2": [-0.43, 0.32, 9.6, 10.2, 10.7], "r²SCAN+rVV10": [-0.42, 0.37, 9.1, 9.8, 10.3], "optB88-vdW": [-0.47, 0.26, 10.3, 10.8, 11.1], "RPBE": [-0.78, 0.04, 12.6, 12.7, 12.7], "bonds_at_the_saddle": "Zr–C 4.22 Å", "log10_prefactor": 13.0}, {"step": "Zr(Cp)* → Zr(cyclo[CCHCHCHCH])* + H*", "rev-vdW-DF2": [0.56, 1.76, -4.6, -1.7, 0.4], "r²SCAN+rVV10": [0.59, 1.84, -5.6, -2.5, -0.3], "optB88-vdW": [0.58, 1.83, -5.4, -2.3, -0.1], "RPBE": [0.76, 1.98, -7.0, -3.6, -1.2], "bonds_at_the_saddle": "C–H 1.61 Å", "log10_prefactor": 13.8}, {"step": "Zr(cyclo[CCHCHCHCH])* → Zr* + cyclo[CCHCHCHCH]*", "rev-vdW-DF2": [1.69, 2.29, -10.9, -6.7, -3.7], "r²SCAN+rVV10": [1.77, 2.48, -12.9, -8.3, -5.1], "optB88-vdW": [1.63, 2.25, -10.5, -6.3, -3.4], "RPBE": [1.57, 2.3, -10.9, -6.7, -3.8], "bonds_at_the_saddle": "Zr–C 3.70 Å", "log10_prefactor": 13.5}, {"step": "Al* + (Cp)* → Al(Cp)*", "rev-vdW-DF2": [0.04, 0.65, 5.8, 7.0, 7.8], "r²SCAN+rVV10": [-0.01, 0.72, 5.1, 6.4, 7.3], "optB88-vdW": [0.07, 0.67, 5.6, 6.8, 7.7], "RPBE": [-0.08, 0.67, 5.6, 6.8, 7.7], "bonds_at_the_saddle": "Al–C 2.47 Å", "log10_prefactor": 12.7}, {"step": "Al(Cp)* → AlCp(g)", "rev-vdW-DF2": [1.79, 1.79, -2.1, 1.0, 3.2], "r²SCAN+rVV10": [2.12, 2.12, -5.6, -1.9, 0.7], "optB88-vdW": [1.7, 1.7, -1.2, 1.8, 3.8], "RPBE": [1.19, 1.19, 4.3, 6.3, 7.7], "log10_prefactor": 16.7}, {"step": "cyclo[CCHCHCHCH]* → cyclo[CCCHCHCH]* + H*", "rev-vdW-DF2": [-0.02, 0.97, 3.9, 5.4, 6.5], "r²SCAN+rVV10": [-0.03, 0.94, 4.2, 5.6, 6.7], "optB88-vdW": [0.04, 1.06, 2.9, 4.6, 5.8], "RPBE": [0.32, 1.26, 0.8, 2.8, 4.3], "bonds_at_the_saddle": "C–H 1.59 Å", "log10_prefactor": 14.0}, {"step": "CH3* → CH2* + H*", "times": "2", "rev-vdW-DF2": [-0.19, 1.27, -0.1, 2.0, 3.5], "r²SCAN+rVV10": [-0.21, 1.28, -0.2, 1.9, 3.4], "optB88-vdW": [-0.19, 1.35, -0.9, 1.3, 2.9], "RPBE": [-0.04, 1.44, -1.8, 0.6, 2.3], "bonds_at_the_saddle": "C–H 1.62 Å", "log10_prefactor": 13.2}, {"step": "CH2* → CH* + H*", "times": "2", "rev-vdW-DF2": [0.4, 1.18, 2.0, 3.9, 5.3], "r²SCAN+rVV10": [0.32, 1.28, 0.9, 3.1, 4.6], "optB88-vdW": [0.4, 1.22, 1.6, 3.6, 5.0], "RPBE": [0.58, 1.36, 0.1, 2.4, 4.0], "bonds_at_the_saddle": "C–H 1.75 Å", "log10_prefactor": 14.3}, {"step": "2 CH* → C2H2*", "times": "4/5", "rev-vdW-DF2": [-0.13, 0.97, 2.0, 3.8, 5.0], "r²SCAN+rVV10": [-0.02, 1.27, -1.2, 1.1, 2.8], "optB88-vdW": [-0.02, 1.03, 1.3, 3.3, 4.6], "RPBE": [-0.18, 0.96, 2.1, 3.9, 5.1], "bonds_at_the_saddle": "C–C 2.19 Å", "log10_prefactor": 12.3}, {"step": "C2H2* → CHC* + H*", "times": "4/5", "rev-vdW-DF2": [0.8, 1.63, -2.1, 0.7, 2.7], "r²SCAN+rVV10": [0.99, 1.89, -4.8, -1.6, 0.7], "optB88-vdW": [0.78, 1.61, -1.8, 0.9, 2.8], "RPBE": [0.84, 1.67, -2.4, 0.4, 2.4], "bonds_at_the_saddle": "C–H 1.92 Å", "log10_prefactor": 15.1}, {"step": "CHC* + CH* → CHCHC*", "times": "2/5", "rev-vdW-DF2": [-0.54, 0.82, 3.9, 5.4, 6.5], "r²SCAN+rVV10": [-0.48, 0.86, 3.4, 5.1, 6.2], "optB88-vdW": [-0.48, 0.84, 3.6, 5.2, 6.3], "RPBE": [-0.64, 0.81, 3.9, 5.5, 6.5], "bonds_at_the_saddle": "C–C 2.09 Å", "log10_prefactor": 12.6}, {"step": "CHCHC* + CHC* → CCHCHCHC*", "times": "2/5", "rev-vdW-DF2": [-0.3, 0.87, 3.7, 5.3, 6.4], "r²SCAN+rVV10": [-0.37, 0.97, 2.6, 4.4, 5.7], "optB88-vdW": [-0.36, 0.88, 3.5, 5.2, 6.3], "RPBE": [-0.44, 0.95, 2.8, 4.6, 5.8], "bonds_at_the_saddle": "C–C 2.12 Å", "log10_prefactor": 12.9}, {"step": "CCHCHCHC* → cyclo[CCCHCHCH]*", "times": "2/5", "rev-vdW-DF2": [-0.64, 0.34, 9.3, 10.0, 10.4], "r²SCAN+rVV10": [-0.59, 0.44, 8.2, 9.1, 9.6], "optB88-vdW": [-0.51, 0.4, 8.7, 9.4, 10.0], "RPBE": [-0.65, 0.3, 9.8, 10.3, 10.7], "bonds_at_the_saddle": "C–C 2.25 Å", "log10_prefactor": 13.0}, {"step": "2 H* → H2*", "times": "17/5", "note": "Its top is the highest of several saddles.", "rev-vdW-DF2": [0.5, 1.0, 2.9, 4.7, 6.0], "r²SCAN+rVV10": [0.6, 1.1, 1.8, 3.8, 5.2], "optB88-vdW": [0.48, 1.07, 2.1, 4.1, 5.5], "RPBE": [0.38, 1.03, 2.6, 4.5, 5.8], "bonds_at_the_saddle": "H–H 1.08 Å", "log10_prefactor": 13.5}, {"step": "H2* → H2(g)", "times": "17/5", "rev-vdW-DF2": [0.06, 0.06, 11.4, 11.4, 11.3], "r²SCAN+rVV10": [0.05, 0.05, 11.5, 11.4, 11.4], "optB88-vdW": [0.07, 0.07, 11.3, 11.3, 11.2], "RPBE": [-0.01, 0.0, 12.1, 11.9, 11.8], "log10_prefactor": 11.9}, {"step": "Zr* → Zr(s)", "reaction_energy_eV": {"rev-vdW-DF2": -0.55, "r²SCAN+rVV10": -0.43, "optB88-vdW": -0.56, "RPBE": -0.34}}, {"step": "1/2 Zr(s) + Al* → 1/2 ZrAl2(s)", "times": "2", "reaction_energy_eV": {"rev-vdW-DF2": -0.83, "r²SCAN+rVV10": -0.98, "optB88-vdW": -0.8, "RPBE": -0.8}}, {"step": "ZrAl2(s) + Al* → ZrAl3(s)", "reaction_energy_eV": {"rev-vdW-DF2": -0.38, "r²SCAN+rVV10": -0.33, "optB88-vdW": -0.37, "RPBE": -0.32}}]}, {"dose": "Al(C2H5)3", "sum": "27/5 Al(C2H5)3(g) + 7/5 cyclo[CCCHCHCH]* → 7/5 Al(C2H5)2Cp(g) + 4 Al* + 67/5 C2H4(g) + 53/10 H2(g)", "steps": [{"step": "Al(C2H5)3(g) → Al(C2H5)3*", "times": "27/5", "rev-vdW-DF2": [-1.38, 0.0, 4.9, 4.8, 4.8], "r²SCAN+rVV10": [-1.54, 0.0, 4.9, 4.8, 4.8], "optB88-vdW": [-1.34, 0.0, 4.9, 4.8, 4.8], "RPBE": [-0.04, 0.0, -1.2, -1.1, -1.0]}, {"step": "Al(C2H5)3* → Al(C2H5)* + 2 C2H5*, with no saddle by assumption", "times": "27/5", "note": "Many starts of Al(C2H5)3* fell apart as they relaxed on the learned potential PET-MAD, so the simulation lets it split and rejoin with no saddle, beside any path that has one. DFT didn't test that.", "reaction_energy_eV": {"rev-vdW-DF2": -0.28, "r²SCAN+rVV10": -0.22, "optB88-vdW": -0.3, "RPBE": -0.72}}, {"step": "Al(C2H5)* → Al* + C2H5*", "times": "4", "rev-vdW-DF2": [0.11, 0.77, 4.6, 6.0, 7.0], "r²SCAN+rVV10": [0.21, 0.85, 3.7, 5.2, 6.3], "optB88-vdW": [0.09, 0.79, 4.4, 5.8, 6.8], "RPBE": [0.19, 0.9, 3.2, 4.8, 6.0], "bonds_at_the_saddle": "Al–C 2.36 Å", "log10_prefactor": 12.8}, {"step": "C2H5* → C2H4* + H*", "times": "67/5", "rev-vdW-DF2": [0.09, 1.21, 1.1, 3.1, 4.6], "r²SCAN+rVV10": [0.12, 1.26, 0.6, 2.7, 4.2], "optB88-vdW": [0.08, 1.28, 0.4, 2.6, 4.1], "RPBE": [0.23, 1.35, -0.3, 1.9, 3.5], "bonds_at_the_saddle": "C–H 1.65 Å", "log10_prefactor": 13.8}, {"step": "cyclo[CCCHCHCH]* + H* → cyclo[CCHCHCHCH]*", "times": "7/5", "rev-vdW-DF2": [0.02, 1.0, 2.6, 4.5, 5.8], "r²SCAN+rVV10": [0.03, 0.97, 2.9, 4.7, 6.0], "optB88-vdW": [-0.04, 1.03, 2.3, 4.2, 5.6], "RPBE": [-0.32, 0.94, 3.1, 4.9, 6.2], "bonds_at_the_saddle": "C–H 1.59 Å", "log10_prefactor": 13.2}, {"step": "cyclo[CCHCHCHCH]* + H* → (Cp)*", "times": "7/5", "rev-vdW-DF2": [-0.28, 0.95, 3.2, 4.9, 6.1], "r²SCAN+rVV10": [-0.3, 0.99, 2.8, 4.5, 5.8], "optB88-vdW": [-0.25, 1.07, 1.9, 3.8, 5.2], "RPBE": [-0.3, 1.12, 1.4, 3.4, 4.9], "bonds_at_the_saddle": "C–H 1.67 Å", "log10_prefactor": 13.2}, {"step": "Al(C2H5)* + (Cp)* → Al(C2H5)(Cp)*", "times": "7/5", "note": "Its lowest proposed path had no saddle. Any further barrier is the height of a pose on that path over the lowest one.", "rev-vdW-DF2": [0.27, 0.27, 9.6, 10.2, 10.6], "r²SCAN+rVV10": [0.35, 0.35, 8.8, 9.5, 10.0], "optB88-vdW": [0.25, 0.25, 9.8, 10.4, 10.7], "RPBE": [0.47, 0.47, 7.5, 8.4, 9.1], "log10_prefactor": 12.6}, {"step": "Al(C2H5)(Cp)* + C2H5* → Al(C2H5)2(Cp)*", "times": "7/5", "note": "Its lowest proposed path had no saddle. Any further barrier is the height of a pose on that path over the lowest one.", "rev-vdW-DF2": [0.24, 0.24, 9.4, 9.9, 10.3], "r²SCAN+rVV10": [0.16, 0.16, 10.2, 10.6, 10.9], "optB88-vdW": [0.26, 0.26, 9.1, 9.7, 10.1], "RPBE": [0.57, 0.57, 5.8, 7.0, 7.8], "log10_prefactor": 12.0}, {"step": "Al(C2H5)2(Cp)* → Al(C2H5)2Cp(g)", "times": "7/5", "rev-vdW-DF2": [1.45, 1.45, 4.0, 6.6, 8.4], "r²SCAN+rVV10": [1.55, 1.55, 2.9, 5.7, 7.6], "optB88-vdW": [1.41, 1.41, 4.4, 6.9, 8.7], "RPBE": [-0.16, 0.0, 13.0, 13.1, 13.1], "log10_prefactor": 19.3}, {"step": "C2H4* → C2H4(g)", "times": "67/5", "rev-vdW-DF2": [1.03, 1.03, 6.1, 7.9, 9.1], "r²SCAN+rVV10": [1.08, 1.08, 5.6, 7.5, 8.8], "optB88-vdW": [1.08, 1.08, 5.6, 7.5, 8.8], "RPBE": [0.55, 0.55, 11.2, 12.1, 12.8], "log10_prefactor": 17.0}, {"step": "2 H* → H2*", "times": "53/10", "values": "as above"}, {"step": "H2* → H2(g)", "times": "53/10", "values": "as above"}]}]}, "competing_reactions": {"fastest_steps_of_each_reactant_and_ligand": {"Zr(CH3)2Cp2*": [{"step": "Zr(CH3)2Cp2* → Zr(CH3)2Cp2(g)", "rev-vdW-DF2": [0.76, 0.76, 11.0, 12.2, 13.0], "r²SCAN+rVV10": [0.85, 0.85, 9.9, 11.3, 12.3], "optB88-vdW": [0.83, 0.83, 10.2, 11.5, 12.4], "RPBE": [-0.2, 0.0, 13.0, 13.1, 13.1], "log10_prefactor": 18.8}, {"step": "Zr(CH3)2Cp2* → Zr(CH3)Cp2* + CH3*", "values": "as above"}, {"step": "Zr(CH3)2Cp2* → Zr(cyclo[CCHCHCHCH])(CH3)2(Cp)* + H*", "rev-vdW-DF2": [-0.36, 0.75, 6.2, 7.3, 8.1], "r²SCAN+rVV10": [-0.34, 0.85, 5.2, 6.5, 7.4], "optB88-vdW": [-0.39, 0.8, 5.7, 6.9, 7.7], "RPBE": [-0.06, 1.13, 2.2, 4.0, 5.3], "bonds_at_the_saddle": "C–H 1.42 Å", "log10_prefactor": 13.9}], "Al(C2H5)3*": [{"step": "Al(C2H5)3* → Al(C2H5)* + 2 C2H5*", "note": "In DFT further bonds parted beyond its top. No minimum was found for Al(C2H5)2*, whose pieces stand for it.", "rev-vdW-DF2": [-0.28, 0.05, 12.2, 12.3, 12.4], "r²SCAN+rVV10": [-0.22, 0.02, 12.6, 12.6, 12.6], "optB88-vdW": [-0.3, 0.04, 12.4, 12.4, 12.5], "RPBE": [-0.72, 0.06, 12.2, 12.3, 12.4], "bonds_at_the_saddle": "Al–C 2.21 Å", "log10_prefactor": 12.8}, {"step": "Al(C2H5)3* → Al(C2H5)3(g)", "rev-vdW-DF2": [1.38, 1.38, 4.8, 7.2, 8.9], "r²SCAN+rVV10": [1.54, 1.54, 3.1, 5.8, 7.7], "optB88-vdW": [1.34, 1.34, 5.3, 7.6, 9.2], "RPBE": [0.04, 0.04, 13.0, 13.1, 13.1], "log10_prefactor": 19.4}], "CH3*": [{"step": "CH3* → CH2* + H*", "values": "as above"}, {"step": "CH3* → CH3(g)", "rev-vdW-DF2": [2.19, 2.19, -6.6, -2.8, -0.2], "r²SCAN+rVV10": [2.03, 2.03, -5.0, -1.5, 1.0], "optB88-vdW": [2.19, 2.19, -6.7, -2.8, -0.2], "RPBE": [1.84, 1.84, -3.0, 0.2, 2.4], "log10_prefactor": 16.4}], "(Cp)*": [{"step": "(Cp)* → cyclo[CCHCHCHCH]* + H*", "rev-vdW-DF2": [0.28, 1.22, 1.5, 3.5, 4.9], "r²SCAN+rVV10": [0.3, 1.29, 0.8, 2.9, 4.4], "optB88-vdW": [0.25, 1.32, 0.5, 2.7, 4.2], "RPBE": [0.3, 1.41, -0.5, 1.8, 3.4], "bonds_at_the_saddle": "C–H 1.67 Å", "log10_prefactor": 14.2}], "C2H5*": [{"step": "C2H5* → C2H4* + H*", "values": "as above"}, {"step": "C2H5* → CH3CH* + H*", "rev-vdW-DF2": [-0.12, 1.24, 0.8, 2.8, 4.3], "r²SCAN+rVV10": [-0.13, 1.25, 0.6, 2.7, 4.1], "optB88-vdW": [-0.12, 1.31, 0.0, 2.2, 3.7], "RPBE": [0.02, 1.38, -0.7, 1.6, 3.2], "bonds_at_the_saddle": "C–H 1.69 Å", "log10_prefactor": 13.7}, {"step": "C2H5* → CH2* + CH3*", "rev-vdW-DF2": [-0.31, 1.77, -4.9, -1.7, 0.5], "r²SCAN+rVV10": [-0.35, 1.83, -5.5, -2.2, 0.1], "optB88-vdW": [-0.35, 1.78, -5.0, -1.8, 0.5], "RPBE": [-0.27, 1.83, -5.5, -2.2, 0.1], "bonds_at_the_saddle": "C–C 2.30 Å", "log10_prefactor": 13.8}]}, "the_precursor_alone": {"about": "One dose and purge of the precursor on the clean face at 400 °C, in rev-vdW-DF2's simulation.", "gases_given_off_less_taken_up_per_nm2": {"H2(g)": 3.7, "Zr(CH3)2Cp2(g)": -0.82}, "left_on_each_nm2": {"C*": 0.93, "Zr(cyclo[CCHCHCHCH])*": 0.5, "C2*": 0.43, "cyclo[CCCHCHCH]*": 0.4, "CCHCHCC*": 0.37, "Zr(Cp)*": 0.32}, "one_of_its_routes": "Zr(CH3)2Cp2(g) → Zr(Cp)* + cyclo[CCCHCHCH]* + 4 H2(g) + 2 C*", "steps": [{"step": "Zr(CH3)2Cp2(g) → Zr(CH3)2Cp2*", "values": "as above"}, {"step": "Zr(CH3)2Cp2* → Zr(CH3)Cp2* + CH3*", "values": "as above"}, {"step": "Zr(CH3)Cp2* → ZrCp2* + CH3*", "values": "as above"}, {"step": "ZrCp2* → Zr(Cp)* + (Cp)*", "values": "as above"}, {"step": "(Cp)* → cyclo[CCHCHCHCH]* + H*", "values": "as above"}, {"step": "cyclo[CCHCHCHCH]* → cyclo[CCCHCHCH]* + H*", "values": "as above"}, {"step": "CH3* → CH2* + H*", "times": "2", "values": "as above"}, {"step": "CH2* → CH* + H*", "times": "2", "values": "as above"}, {"step": "CH* → C* + H*", "times": "2", "rev-vdW-DF2": [0.66, 1.62, -3.1, -0.2, 1.7], "r²SCAN+rVV10": [0.78, 1.88, -5.8, -2.5, -0.2], "optB88-vdW": [0.62, 1.62, -3.0, -0.2, 1.8], "RPBE": [0.76, 1.75, -4.4, -1.4, 0.8], "bonds_at_the_saddle": "C–H 1.59 Å", "log10_prefactor": 14.0}, {"step": "2 H* → H2*", "times": "4", "values": "as above"}, {"step": "H2* → H2(g)", "times": "4", "values": "as above"}]}, "by_thermodynamics": {"about": "Each reactant's most favourable overall reaction by itself or with the film, whatever its rate, among the calculated solids and this network's gases, by rev-vdW-DF2's free energy at 300 °C.", "Zr(CH3)2Cp2": {"reaction": "44/13 ZrAl3(s) + Zr(CH3)2Cp2(g) → 33/13 Al4C3(s) + 57/13 ZrC(s) + 8 H2(g)", "electronic energy, and free energy at 200, 300 and 400 °C with each gas at 1 bar, in eV": {"rev-vdW-DF2": [-3.85, -8.98, -9.66, -10.37], "r²SCAN+rVV10": [-4.11, -9.24, -9.92, -10.63], "optB88-vdW": [-5.34, -10.47, -11.15, -11.86], "RPBE": [0.51, -4.62, -5.3, -6.01]}, "agreement": "The functionals agree on the sign at 300 °C, where they differ by up to 5.85 eV, or 65% of its mean size."}, "Al(C2H5)3": {"reaction": "21/13 ZrAl3(s) + Al(C2H5)3(g) → 19/13 Al4C3(s) + 21/13 ZrC(s) + 15/2 H2(g)", "electronic energy, and free energy at 200, 300 and 400 °C with each gas at 1 bar, in eV": {"rev-vdW-DF2": [-0.18, -4.79, -5.42, -6.08], "r²SCAN+rVV10": [-0.14, -4.76, -5.39, -6.04], "optB88-vdW": [-0.89, -5.51, -6.14, -6.79], "RPBE": [2.31, -2.31, -2.94, -3.59]}, "agreement": "The functionals agree on the sign at 300 °C, where they differ by up to 3.20 eV, or 64% of its mean size."}}, "decomposition_in_the_gas": {"method": "Single points in Gaussian bases in our DFT code, on PBE0-D3(BJ) structures, for the single steps that a search with the learned potential OrbMol-v2 found likeliest. Saddles have transition-state theory's rates, and bonds that break without one a ceiling, from rejoining at every collision. The rates are for 10 Pa of the vapour in 100 Pa of N2, and are forward ones alone, so less is lost where the products rejoin. Surfaces, chains and routes of several steps aren't counted, and can be far faster. Against 5 measured rates of silanes' and aluminium alkyls' eliminations at high pressure, the rates were off by a mean factor of 18.1 in ωB97M-V, 19.8 in PBE0-D3(BJ) and 86.0 in r²SCAN-D4. As free-energy barriers, in ωB97M-V, 8 differences between them of over 0.2 eV (0.68 on average) were 29% off, and 100% had the right sign. So ωB97M-V missed our pass mark (tenfold, with differences under 50% off and 85% right in sign). No transition metal's rate was checked, nor the slowing at low pressure. These rates aren't in the simulation.", "Zr(CH3)2Cp2": {"fastest_at_400_°C": "Zr(CH3)2Cp2 → Zr(CH2)Cp2 + CH4", "doubts": ["Some of these results are doubtful; see the notes after them."], "log10 of the calculated channels' forward rate per second at 200, 300 and 400 °C": {"ωB97M-V": [-6.9, -3.5, -1.0], "PBE0-D3(BJ)": [-4.8, -1.8, 0.4], "r²SCAN-D4": [-4.4, -1.5, 0.7], "ωB97M(2)": [-5.5, -2.4, -0.2]}, "notes_on_the_results": {"doubts": ["The total lacks Zr(CH3)2Cp2 → ZrCp2 + C2H6, which has no rate but may be faster."]}}, "Al(C2H5)3": {"fastest_at_400_°C": "Al(C2H5)3 → AlH(C2H5)2 + C2H4", "log10 of the calculated channels' forward rate per second at 200, 300 and 400 °C": {"ωB97M-V": [-1.5, 1.0, 2.8], "PBE0-D3(BJ)": [-0.8, 1.6, 3.3], "r²SCAN-D4": [0.5, 2.6, 4.2], "ωB97M(2)": [-2.0, 0.6, 2.4], "CCSD(T)": [-1.8, 0.8, 2.6]}}}}, "simulated_growth": {"about": "Simulated every 25 °C. Growth is the metal's atoms a nm² in the last cycle, and counts from 0.15. It's unlimited, as in chemical vapour deposition, if it's over 30 or if a dose of the precursor by itself still deposits over a quarter as much after 200 to 1,900 s of it, on the shared steps, which lack any traps or routes that this cycle's add. That deposit may then still be changing, by tenfold or more. What one reactant deposits otherwise is named at about that share, and etching is a net loss of the metal. Such rates assume an endless supply of gas. Self-limited growth needn't be saturated, since the cycle may clear the residues that stop a reactant by itself. A window is where growth is self-limited, the metal's share of the deposit is within 9 at.% of the film's, the precursor doesn't go on depositing with its residues, and no foreign solid is named. One is named only if it's favoured at the end of every dose (in unlimited growth, of the precursor's), among the elements and the incomplete set of compounds, nearly all binary, that were calculated. The face also has to hold over one atom a nm² of each of its foreign elements, even if only in whole ligands, so a solid may be favoured within a window too. Of several, the one that gains most for each of its atoms is named, though another may be more stable. All four functionals put every checked deposition from a halide, a carbonyl or RuO4 too far uphill, by about half of its enthalpy's mean size, so a lack of growth, or etching, may be false even where they agree.", "doubt": "The precursor's carbon has no sink in the model's main runs, so any that stays shuts the face, and limits the growth by assumption. A lack of deposition by the precursor alone, or a window's upper end, is therefore no sign that it's stable. In the other limit, if its carbon can also become graphite with no barrier, which may be too easy, the precursor alone first goes on depositing at 500 °C in rev-vdW-DF2. Only bare C atoms and chains become graphite, so any other fragments can jam the face, and delay that by over 100 K.", "rev-vdW-DF2": {"outcomes": {"50 to 75 °C": "no growth of ZrAl3, with solid ZrC favoured", "100 to 300 °C": "no growth of ZrAl3, with solid C favoured", "325 °C": "no growth of ZrAl3, with solid C favoured; the co-reactant by itself, from the clean face, goes on depositing its own metal", "350 to 650 °C": "the cycles deposit an excess of the co-reactant's metal, with solid C favoured; the co-reactant by itself, from the clean face, goes on depositing its own metal"}, "°C": [100, 150, 200, 250, 300, 350, 400], "Zr in a cycle": [0, 0, 0, 0, 0, 0, 0], "Al in a cycle": [0, 0, 0, 0, 0.22, 2.7, 25], "Zr from the precursor alone, with no sink for its carbon": [0, 0, 0, 0, 0, 0, 0], "Zr from the precursor alone, if its residues can form solids, and its carbon graphite, with no barrier": [0, 0, 0, 0, 0, 0, 0], "atoms from Al(C2H5)3 alone, in one dose after a long exposure of the clean face": [0, 0, 0.007, 0, 0.099, 2.1, 26], "still_changing_in_the_last_cycle": "275 °C", "C left in broken ligands by its first dose": [1.0, 3.5, 5.2, 5.2, 5.5, 6.9, 8.2], "at_325_°C_where_the_cycles_give_no_growth": {"left_on_each_nm2": {"Al*": 10, "cyclo[CCCHCHCH]*": 2.2, "Al(C2H5)*": 0.93, "Zr(Cp)*": 0.49}, "most_limiting_step": "Zr(cyclo[CCHCHCHCH])* → Zr* + cyclo[CCHCHCHCH]*, in the dose and purge of Al(C2H5)3. Its barrier on the bare face is 2.29 eV. Made ten times faster both ways, it raises the growth a few cycles later from 3.1e-06 to 3.1e-05, the most of 4 tried that pile up no residue. Over the last 20 of 200 more cycles the mean growth is 3.1e-05 with that haste, and 3.1e-06 without. It makes a bare adatom, which real growth may not need."}}, "r²SCAN+rVV10": {"outcomes": {"50 to 175 °C": "no growth of ZrAl3, with solid ZrC favoured", "200 to 300 °C": "no growth of ZrAl3, with solid C favoured", "325 °C": "no growth of ZrAl3, with solid C favoured; the co-reactant by itself, from the clean face, goes on depositing its own metal", "350 to 650 °C": "the cycles deposit an excess of the co-reactant's metal, with solid C favoured; the co-reactant by itself, from the clean face, goes on depositing its own metal"}, "°C": [100, 150, 200, 250, 300, 350, 400], "Zr in a cycle": [0, 0, 0, 0, 0, 0, 0], "Al in a cycle": [0, 0, 0, 0, 0.14, 1.4, 12], "Zr from the precursor alone, with no sink for its carbon": [0, 0, 0, 0, 0, 0, 0], "Zr from the precursor alone, if its residues can form solids, and its carbon graphite, with no barrier": [0, 0, 0, 0, 0, 0, 0], "atoms from Al(C2H5)3 alone, in one dose after a long exposure of the clean face": [0, 0, 0, 0, 0.11, 1.3, 14], "still_changing_in_the_last_cycle": "275 °C", "C left in broken ligands by its first dose": [0.16, 4.3, 5.9, 6.2, 6.3, 6.7, 7.4], "at_325_°C_where_the_cycles_give_no_growth": {"left_on_each_nm2": {"Al*": 6.4, "cyclo[CCCHCHCH]*": 1.5, "Al(C2H5)*": 1.4, "Zr(cyclo[CCHCHCHCH])(Cp)*": 0.66}}}, "optB88-vdW": {"outcomes": {"50 to 125 °C": "no growth of ZrAl3, with solid ZrC favoured", "150 to 275 °C": "no growth of ZrAl3, with solid C favoured", "300 °C": "no growth of ZrAl3, with solid C favoured; the co-reactant by itself, from the clean face, goes on depositing its own metal", "325 to 650 °C": "the cycles deposit an excess of the co-reactant's metal, with solid C favoured; the co-reactant by itself, from the clean face, goes on depositing its own metal"}, "°C": [100, 150, 200, 250, 300, 350, 400], "Zr in a cycle": [0, 0, 0, 0, 0, 0, 0], "Al in a cycle": [0, 0, 0, 0, 0.28, 3.6, 39], "Zr from the precursor alone, with no sink for its carbon": [0, 0, 0, 0, 0, 0, 0], "Zr from the precursor alone, if its residues can form solids, and its carbon graphite, with no barrier": [0, 0, 0, 0, 0, 0, 0], "atoms from Al(C2H5)3 alone, in one dose after a long exposure of the clean face": [0, 0, 0, 0, 0.19, 3.8, 43], "still_changing_in_the_last_cycle": "275 °C", "C left in broken ligands by its first dose": [0.1, 2.2, 5.0, 6.0, 6.3, 6.7, 8.0], "at_300_°C_where_the_cycles_give_no_growth": {"left_on_each_nm2": {"Al*": 13, "cyclo[CCCHCHCH]*": 1.5, "C*": 0.62, "Zr(Cp)*": 0.61}, "most_limiting_step": "2 H* → H2*, in the dose and purge of Al(C2H5)3. Its barrier on the bare face is 1.07 eV. Made ten times faster both ways, it raises the growth a few cycles later from 3e-07 to 2.1e-06, the most of 12 tried that pile up no residue. Over the last 20 of 200 more cycles the mean growth is 2.2e-06 with that haste, and 3e-07 without."}}, "RPBE": {"outcomes": {"50 to 125 °C": "no growth of ZrAl3, with solid ZrC favoured", "150 to 225 °C": "no growth of ZrAl3, with solid C favoured", "250 °C": "no growth of ZrAl3, with solid C favoured; the co-reactant by itself, from the clean face, goes on depositing its own metal", "275 °C": "the cycles deposit an excess of the co-reactant's metal, with solid C favoured; the co-reactant by itself, from the clean face, goes on depositing its own metal", "300 to 650 °C": "the cycles deposit an excess of the co-reactant's metal; the co-reactant by itself, from the clean face, goes on depositing its own metal"}, "°C": [100, 150, 200, 250, 300, 350, 400], "Zr in a cycle": [0, 0, 0, 0, 0, 0, 0], "Al in a cycle": [0, 0, 0, 0.78, 3.5, 6.5, 8.3], "Zr from the precursor alone, with no sink for its carbon": [0, 0, 0, 0, 0, 0, 0], "Zr from the precursor alone, if its residues can form solids, and its carbon graphite, with no barrier": [0, 0, 0, 0, 0, 0, 0], "atoms from Al(C2H5)3 alone, in one dose after a long exposure of the clean face": [0, 0, 0, 0.62, 3.4, 6.5, 8.3], "still_changing_in_the_last_cycle": "225 °C", "C left in broken ligands by its first dose": [0, 0, 0, 0, 0, 0, 0], "at_250_°C_where_the_cycles_give_no_growth": {"left_on_each_nm2": {"Al*": 12, "CH2*": 4.6, "Al(C2H5)*": 0.59}}}, "rev-vdW-DF2, if every adsorbate crowds every other": {"50 to 100 °C": "no growth of ZrAl3, with solid ZrC favoured", "125 to 225 °C": "no growth of ZrAl3, with solid C favoured", "250 °C": "no growth of ZrAl3, with solid C favoured; the co-reactant by itself, from the clean face, goes on depositing its own metal", "275 to 650 °C": "the cycles deposit an excess of the co-reactant's metal, with solid C favoured; the co-reactant by itself, from the clean face, goes on depositing its own metal"}}, "one_simulated_cycle": {"about": "Cycle 100 of rev-vdW-DF2's simulation at 400 °C, on each nm². Only the largest amounts are given.", "doses": [{"dose": "Zr(CH3)2Cp2", "gases_given_off_less_taken_up": {"C2H2(g)": 0.38, "H2(g)": 0.15, "C2H4(g)": 0.0075}, "left_after_its_purge": {"Al*": 10, "CCHCHCC*": 1.2, "cyclo[CCCHCHCH]*": 0.71, "C*": 0.7, "Zr(cyclo[CCHCHCHCH])*": 0.52, "C2*": 0.49}, "change_in_solids": {"Al(s)": 0.046}}, {"dose": "Al(C2H5)3", "gases_given_off_less_taken_up": {"H2(g)": 65, "C2H4(g)": 58, "Al(C2H5)3(g)": -29, "C2H2(g)": 14, "Al(C2H5)2Cp(g)": 2.2, "AlCp(g)": 1.4, "C2H6(g)": 0.63}, "left_after_its_purge": {"Al*": 10, "cyclo[CCCHCHCH]*": 1.1, "CCHCHCC*": 1.1, "C*": 0.54, "Zr(cyclo[CCHCHCHCH])*": 0.43, "C2*": 0.29}, "change_in_solids": {"Al(s)": 25}}]}, "simulated_window_up_to_400_°C": {"rev-vdW-DF2": "none", "r²SCAN+rVV10": "none", "optB88-vdW": "none", "RPBE": "none", "agreement": "No functional has one.", "rev-vdW-DF2, if every adsorbate crowds every other": "none"}}